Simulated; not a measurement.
{"formula": "Sc3Ni2In3", "space_group": "P-62m", "property": "Bader charges", "method": {"name": "r²SCAN, with Bader's analysis of the density", "program": "our DFT code", "known_error": "In our tests on over 100 crystals, our DFT code's and VASP's mean charges of an element differed by 0.01 e in the median, and by about 0.3 e at most, in perchlorates, where our DFT code's match a calculation with all the electrons."}, "notes": ["A Bader charge is not an oxidation state: in a salt it's usually smaller, and in an alloy it also counts how the atoms share the space.", "Our own script averages the atoms' charges, and gives any maximum of the density on a bond between two like atoms of a non-metal or metalloid to those atoms.", "Electrons between the atoms, as in an electride, count as an atom's unless the density has a maximum there."], "structure": {"cell": {"a": 7.23, "c": 3.349}, "sites": [["Sc", "3f", 0.4204, 0, 0], ["Ni", "2d", "1/3", "2/3", 0.5], ["In", "3g", 0.7585, 0, 0.5]], "relaxed_in": "r²SCAN", "starting_structure": "a calculated one from the Alexandria database"}, "values": {"mean_charges_e": {"Sc": 1.49, "Ni": -1.28, "In": -0.64}, "mean_basin_volumes_Å3": {"Sc": 11.6, "Ni": 20.0, "In": 25.6}}, "ground_state": {"method": "r²SCAN", "program": "our DFT code", "energy_above_hull_meV_per_atom": 20, "magnetic_order": "none"}, "run_times": {"this_property": ["Our DFT code, r²SCAN single point with Bader charges (8 atoms, 735 k-points): 27 s on 4 vCPUs (AMD EPYC)."]}}